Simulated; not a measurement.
{"formula": "FrMn2P6O18", "space_group": "C2/m", "property": "Bader charges", "method": {"name": "r²SCAN+U (U = 1.7 eV on Mn), with Bader's analysis of the density", "program": "our DFT code", "known_error": "In our tests on over 100 crystals, our DFT code's and VASP's mean charges of an element differed by 0.01 e in the median, and by about 0.3 e at most, in perchlorates, where our DFT code's match a calculation with all the electrons."}, "notes": ["Sites are numbered by element in the order of the structure's list, and are given only where an element's atoms differ by 0.05 e or more.", "A Bader charge is not an oxidation state: in a salt it's usually smaller, and in an alloy it also counts how the atoms share the space.", "Our own script averages the atoms' charges, and gives any maximum of the density on a bond between two like atoms of a non-metal or metalloid to those atoms.", "Electrons between the atoms, as in an electride, count as an atom's unless the density has a maximum there.", "The values leave out spin–orbit coupling.", "The remaining notes are on the crystal's structure and ground state.", "Nearly all the compounds of Fr from which the hull is built are copies of like elements' compounds, so a missing competing phase is likelier than usual.", "r²SCAN+U can choose the wrong magnetic order, or give one to a crystal that really has none."], "caution": "The crystal's structure or ground state is in some doubt; see the notes after the results.", "values": {"mean_charges_e": {"Fr": 0.95, "Mn": 1.82, "P": 3.89, "O": -1.55}, "charges_of_unlike_sites_e": {"O1": -1.61, "O2": -1.61, "O3": -1.52, "O4": -1.5, "O5": -1.55}, "mean_basin_volumes_Å3": {"Fr": 45.1, "Mn": 8.7, "P": 2.9, "O": 16.6}}, "structure": {"cell": {"a": 12.827, "b": 12.914, "c": 5.195, "beta": 112.12}, "sites": [["Fr", "2a", 0, 0, 0], ["Mn", "4f", 0.25, 0.25, 0.5], ["P", "4h", 0, 0.2566, 0.5], ["P", "8j", 0.1667, 0.3836, 0.9401], ["O", "4i", 0.3688, 0, 0.146], ["O", "8j", 0.0487, 0.3311, 0.7599], ["O", "8j", 0.0929, 0.1957, 0.4644], ["O", "8j", 0.1845, 0.3695, 0.2389], ["O", "8j", 0.2431, 0.1489, 0.1578]], "relaxed_in": "r²SCAN+U (U = 1.7 eV on Mn)", "starting_structure": "a guess, made by putting other elements into another crystal's structure, with its cell estimated from like compounds, by learned potentials and a fit to DFT's volumes"}, "ground_state": {"method": "r²SCAN+U", "program": "our DFT code", "energy_above_hull_meV_per_atom": 2, "magnetic_order": "antiferromagnetic", "kind_of_order_is_decided_in_this_method": false}, "notes_on_the_results": {"notes": ["The basins leave out 5% of the cell, where the density is under 0.001 electrons per bohr³.", "The remaining notes are on the crystal's structure and ground state.", "The magnetic order is undecided, since the lowest states are too close to rank with confidence.", "The ground state's Fermi level lies about 0.2 eV above a gap of about 0.6 eV, with 2 electrons between them for every 54 atoms, and about 0.2 eV below a gap of about 3.7 eV, with 2 holes between them for every 54 atoms. A functional without exact exchange, or a high symmetry, can spread out a carrier that the real crystal traps.", "The crystal comes out as a metal with its U, which suits insulators: a U favours moments, and an order of charges or orbitals that would open a gap can be missed."]}, "run_times": {"this_property": ["Our DFT code, r²SCAN+U single point with Bader charges (54 atoms, 128 k-points, spin-polarised): 4.6 min on 16 vCPUs (AMD EPYC)."]}}